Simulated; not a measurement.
{"formula": "HfTaGa6", "space_group": "P4/mmm", "property": "relaxed structure and formation energy", "method": {"name": "r²SCAN", "program": "dft", "known_error": "On alloys and other crystals with few anions or none in our tests, it missed measured formation enthalpies by 0.05 eV per atom and volumes by 1.5% on average. Its competing phases and elements may have used any of our builds. Put on one zero, their energies agreed within 0.13 meV per atom in nine of ten, but about one magnetic run in fifty ended in another state."}, "notes": ["A learned potential took the relaxation's first steps, and DFT finished it. No distortion of lower symmetry was looked for, except any that an order of spins or orbitals brings, so the crystal may be unstable against one.", "The values with spin–orbit coupling rest on a further run, with no atom moved. All the others leave it out.", "The hull is built from a list of measured and predicted phases of these elements, in the same method. Most of those were relaxed by a learned potential and then loosely by DFT, which in a few left the potential's cell as it was.", "In our tests the cohesive energies of 22 transition metals missed by 0.4 eV per atom on average, and a compound carries its elements' errors in proportion.", "The states at the Fermi level are averaged over about 0.1 eV.", "A label such as Ga1 counts that element's sites, in the structure's order.", "The formation energy is relative to hcp Hf, bcc Ta and α-Ga.", "Our list of phases has no other structure of this formula, so none was compared."], "structure": {"cell": {"a": 3.815, "c": 8.868}, "sites": [["Hf", "1a", 0, 0, 0], ["Ta", "1d", 0.5, 0.5, 0.5], ["Ga", "1b", 0, 0, 0.5], ["Ga", "1c", 0.5, 0.5, 0], ["Ga", "4i", 0, 0.5, 0.2544]], "relaxed_in": "r²SCAN", "before_relaxation": {"source": "a calculated one, made by putting other elements into a structure from the Materials Project or the Crystallography Open Database and relaxing it with the learned potential PET-OMat", "space_group": "P4/mmm", "cell": {"a": 3.855, "c": 8.966}, "sites": [["Hf", "1a", 0, 0, 0], ["Ta", "1d", 0.5, 0.5, 0.5], ["Ga", "1b", 0, 0, 0.5], ["Ga", "1c", 0.5, 0.5, 0], ["Ga", "4i", 0, 0.5, 0.2538]]}}, "values": {"formation_energy_eV_per_atom": -0.315, "energy_above_hull_meV_per_atom": 0, "cohesive_energy_eV_per_atom": 4.23, "band_gap_eV": 0.0, "states_at_fermi_level_per_eV_per_atom": 0.15, "unenhanced_sommerfeld_coefficient_mJ_per_K2_per_mol_of_atoms": 0.36, "density_g_per_cm3": 10.01, "volume_Å3_per_atom": 16.13, "magnetic_order": "none", "formation_energy_with_spin_orbit_eV_per_atom": -0.313, "band_gap_with_spin_orbit_eV": 0.0, "states_at_fermi_level_with_spin_orbit_per_eV_per_atom": 0.15, "dimensions_of_bonding": 3, "is_polar": false, "nearest_neighbours_Å": {"Ga–Ga": 2.7, "Hf–Ga": 2.7, "Ta–Ga": 2.7}, "neighbours": {"Hf": "12 Ga (4 at 2.70 and 8 at 2.95 Å) [cuboctahedron]", "Ta": "12 Ga (4 at 2.70 and 8 at 2.90 Å) [cuboctahedron]", "Ga1": "4 Ta at 2.70 Å and 8 Ga at 2.90 Å [cuboctahedron]", "Ga2": "4 Hf at 2.70 Å and 8 Ga at 2.95 Å [cuboctahedron]", "Ga3": "8 Ga (4 at 2.70, 2 at 2.90 and 2 at 2.95 Å), 2 Ta at 2.90 Å and 2 Hf at 2.95 Å [cuboctahedron]"}, "shortest_distances_of_other_pairs_Å": {"Hf–Hf": 3.82, "Ta–Ta": 3.82}, "lowest_mixture_of_other_formulas": [{"formula": "HfGa3", "space_group": "I4/mmm", "share_of_atoms": 0.5, "formation_energy_eV_per_atom": -0.412, "structure_is_from": "the Materials Project"}, {"formula": "Ta5Ga13", "space_group": "Cmmm", "share_of_atoms": 0.45, "formation_energy_eV_per_atom": -0.232, "structure_is_by_analogy": true}, {"formula": "Ga", "share_of_atoms": 0.05}], "energy_above_that_mixture_meV_per_atom": -4}, "notes_on_the_results": {"notes": ["No lower state came from starting with parallel or opposed spins."]}, "run_times": {"relaxation_and_ground_state": ["The learned potential PET-MAD, first guess at the structure, which DFT may not use (8 atoms): 11 s on 4 vCPUs (AMD EPYC).", "r²SCAN single point, 8 runs: from 9 s (8 atoms, 256 k-points, light settings) to 33 s (16 atoms, 128 k-points, spin-polarised, light settings) on 4 vCPUs (AMD EPYC), summing to 2.2 min.", "r²SCAN single point (16 atoms, 128 k-points, spin-polarised, light settings): 14 s on 16 vCPUs (AMD EPYC).", "r²SCAN relaxation (8 atoms, 294 k-points, 5 steps): 12 s on 4 vCPUs (AMD EPYC).", "r²SCAN single point with band energies (8 atoms, 384 k-points, bands at 164 k-points): 18 s on 4 vCPUs (AMD EPYC).", "r²SCAN single point with density of states (8 atoms, 144 k-points, 1,152-point k-mesh for the density of states): 18 s on 4 vCPUs (AMD EPYC).", "r²SCAN+SOC single point with density of states (8 atoms, 144 k-points, 1,152-point k-mesh for the density of states): 17 s on 16 vCPUs (AMD EPYC).", "Together these used 21 vCPU-minutes."]}}